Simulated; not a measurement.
{"formula": "Yb3AuIn3Ge2", "space_group": "P-62m", "property": "surface energy and work function", "of": {"face": "(1 1 -2 0)", "terminations": ["2 In, with AuGe2 at 0.92 Å beneath it as cut", "In, with 2 Yb at 0.30 Å beneath it as cut"]}, "method": {"name": "r²SCAN on a slab", "program": "dft", "known_error": "In our r²SCAN tests, work functions were 0.2 eV too low on average and up to 0.7 (37 faces of 16 crystals), and five elements' mean surface energies within 21% of measurement; compounds' are untested."}, "notes": ["The surface stress is rough: in our test on one face of a metal, it went from 0.8 to 1.9 N/m with the mesh and the thickness.", "The slab's two sides differ, so its energy and stress are their means, and any pair of numbers is in the order of the terminations.", "The slab is bare and stoichiometric. A learned potential (PET-OMat) chose its cut and starting positions, from which r²SCAN relaxed it, with its middle held. A reconstruction may have been missed, and no other thickness was tried.", "The values leave out spin–orbit coupling.", "The remaining notes are on the crystal's structure and ground state.", "r²SCAN binds trivalent Yb too weakly, by about 0.6 eV for each Yb atom beyond its usual error, and divalent YbCl₂ by 0.4, in our tests against measurement. It also puts Yb's filled 4f levels too high, which narrows the gap of a compound of divalent Yb or closes it."], "caution": "The crystal's structure or ground state is in some doubt; see the notes after the results.", "structure": {"cell": {"a": 7.343, "c": 4.396}, "sites": [["Yb", "3f", 0.4174, 0, 0], ["Au", "1a", 0, 0, 0], ["In", "3g", 0.7503, 0, 0.5], ["Ge", "2d", "1/3", "2/3", 0.5]], "relaxed_in": "r²SCAN", "starting_structure": "a measured one from the Crystallography Open Database", "slab": {"atoms": 27, "thickness_A": 11.0, "surface_cell": {"a": 4.4, "b": 12.72, "gamma": 90.0}}}, "values": {"mean_surface_energy_J_per_m2": 0.93, "work_function_eV": [4.13, 2.91], "mean_tensile_surface_stress_averaged_over_directions_N_per_m": 0.8, "outer_atoms_move_out_from_slab_middle_A": [{"In": -0.1}, {"In": 0.01}]}, "ground_state": {"method": "r²SCAN", "program": "dft", "energy_above_hull_meV_per_atom": 0, "magnetic_order": "none"}, "notes_on_the_results": {"notes": ["The cut breaks 17.9 Yb–In (3.29 to 3.46 Å), 7.2 In–Ge (2.81 Å), 7.2 Yb–Ge (3.11 Å), 7.2 Yb–Yb (3.82 Å) and 1.8 Yb–Au (3.07 Å) bonds per nm², for the two new faces together.", "Another cut of this face gives 1.02 J/m², as the mean of its two sides.", "The remaining notes are on the crystal's structure and ground state.", "Spin–orbit coupling takes the ground state's density of states at the Fermi level from 0.39 to 0.94 per eV per atom. So large a change may come from a sharp peak, and is then unreliable."]}, "run_times": {"this_property": ["The learned potential PET-OMat, first guess at the structure, which DFT may not use (9 atoms): 8 s on 4 vCPUs (AMD EPYC).", "The learned potential PET-OMat, screening and relaxations of candidate slabs, 3 runs (at most 112 atoms): from 24 s (1 face) to 3.1 min (11 faces) on 16 vCPUs (AMD EPYC), summing to 4.1 min.", "r²SCAN relaxation in a fixed cell, 4 runs (cell with vacuum, 5 steps): from 45 s (18 atoms, 45 k-points) to 1.9 min (54 atoms, 15 k-points) on 16 vCPUs (Intel Xeon), summing to 4.5 min.", "r²SCAN single point, 5 runs: from 37 s (27 atoms, 65 k-points, cell with vacuum) to 1.8 min (18 atoms, 630 k-points) on 16 vCPUs, summing to 5.5 min.", "r²SCAN single point, 3 runs (9 atoms): from 75 s (960 k-points) to 3.9 min (1,170 k-points) on 4 vCPUs (Intel Xeon), summing to 8.9 min.", "Together these used 4.4 vCPU-hours.", "These runs were for 4 cuts of its faces together."]}}